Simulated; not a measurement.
{"series": "HfO2 with 2 Mg on cation sites and 2 anion vacancies, in a cell of 32 formula units, as a (001) film", "what_changes": "the strain", "about": "These values are gathered from the members' own records, and the series may have further members that aren't given here. A pair of members is compared in the methods that have both. The methods disagree on it if two put it in opposite orders, each by more than any stated margin, and it's otherwise too close to tell if one is within that margin. Signs are counted likewise. A percentage is null where the mean size is within the margin. Agreement between methods doesn't show that they're right.", "quantities": [{"quantity": "the monoclinic (P2₁/c) phase's energy over that of the polar phase in the film's named orientation, in meV per formula unit", "methods_and_checks": ["DFT, from structures that the learned potential PET-MAD proposed. Each semilocal functional has its own relaxations, and any other method is a single point on those of r²SCAN+rVV10. A film is a bulk cell, strained from its own composition's stress-free polar phase. This phase takes its lowest orientation on that plane in r²SCAN+rVV10, while the polar one that it's set against isn't turned. The other methods mostly keep that orientation, which needn't be their lowest. The nearest checks against measurements follow, for r²SCAN+rVV10. The tetragonal phase's energy over the monoclinic's at 0 K, against the heats of that change in hot HfO2 and ZrO2: 28% too high on 2 values (mark 30%); the change is 98% off. This missed our marks. Whether the dopants with which one lab found a high remanent polarisation (Y, La, Sr, Ba, Nd, Sm and Er) favour polar over monoclinic HfO2, at 6.25%, more than those with a low one (Al, Ga, In, Mg, Co and Ni): 42 of 42 pairs go the right way. This met our marks. The order within either group wasn't tested. Which way HfO2's phases move with more Y, Sr, Ba, Mg or Ce, against experiment: 5 of 6 go the right way. This met our marks. The wrong one is Mg's."], "members": [{"member": "-2%", "r²SCAN": -51.8, "PBEsol": -49.5, "LDA": -38.4, "HSE06": -56.5}, {"member": "0%", "r²SCAN": -53.2, "PBEsol": -53.3, "LDA": -44.1, "HSE06": -58.6}, {"member": "2%", "r²SCAN": -95.4, "PBEsol": -92.7, "LDA": -84.3, "HSE06": -94.2}]}, {"quantity": "the tetragonal (P4₂/nmc) phase's energy over that of the polar phase in the film's named orientation, in meV per formula unit", "methods_and_checks": ["DFT, from structures that the learned potential PET-MAD proposed. Each semilocal functional has its own relaxations, and any other method is a single point on those of r²SCAN+rVV10. A film is a bulk cell, strained from its own composition's stress-free polar phase. This phase takes its lowest orientation on that plane in r²SCAN+rVV10, while the polar one that it's set against isn't turned. The other methods mostly keep that orientation, which needn't be their lowest. The nearest checks against measurements follow, for r²SCAN+rVV10. The tetragonal phase's energy over the monoclinic's at 0 K, against the heats of that change in hot HfO2 and ZrO2: 28% too high on 2 values (mark 30%); the change is 98% off. This missed our marks. Whether the dopants with which one lab found a high remanent polarisation (Y, La, Sr, Ba, Nd, Sm and Er) favour polar over monoclinic HfO2, at 6.25%, more than those with a low one (Al, Ga, In, Mg, Co and Ni): 42 of 42 pairs go the right way. This met our marks. The order within either group wasn't tested. Which way HfO2's phases move with more Y, Sr, Ba, Mg or Ce, against experiment: 5 of 6 go the right way. This met our marks. The wrong one is Mg's."], "members": [{"member": "-2%", "note": "Its own record lists a doubt. The cell that is listed as tetragonal is so only on average. It has distorted with the cell's own period, and only 53% of the Hf and Zr that could have eight bonds keep them. An undistorted tetragonal phase would lie higher.", "r²SCAN": 7.3, "PBEsol": 1.7, "LDA": -7.0, "HSE06": -3.1}, {"member": "0%", "note": "Its own record lists a doubt. The cell that is listed as tetragonal is so only on average. It has distorted with the cell's own period, and only 53% of the Hf and Zr that could have eight bonds keep them. An undistorted tetragonal phase would lie higher.", "r²SCAN": 23.5, "PBEsol": 18.8, "LDA": 13.1, "HSE06": 19.1}, {"member": "2%", "note": "Its own record lists a doubt. The cell that is listed as tetragonal is so only on average. It has distorted with the cell's own period, and only 53% of the Hf and Zr that could have eight bonds keep them. An undistorted tetragonal phase would lie higher. In r²SCAN, the tetragonal phase distorted past our own limits for counting it as that phase. In PBEsol, the tetragonal phase distorted past our own limits for counting it as that phase.", "LDA": 21.7, "HSE06": 21.9}]}, {"quantity": "the best-oriented polar phase's energy over that of the polar phase in the film's named orientation, in meV per formula unit", "methods_and_checks": ["DFT, from structures that the learned potential PET-MAD proposed. Each semilocal functional has its own relaxations, and any other method is a single point on those of r²SCAN+rVV10. A film is a bulk cell, strained from its own composition's stress-free polar phase. This phase takes its lowest orientation on that plane in r²SCAN+rVV10, while the polar one that it's set against isn't turned. The other methods mostly keep that orientation, which needn't be their lowest. The nearest checks against measurements follow, for r²SCAN+rVV10. The tetragonal phase's energy over the monoclinic's at 0 K, against the heats of that change in hot HfO2 and ZrO2: 28% too high on 2 values (mark 30%); the change is 98% off. This missed our marks. Whether the dopants with which one lab found a high remanent polarisation (Y, La, Sr, Ba, Nd, Sm and Er) favour polar over monoclinic HfO2, at 6.25%, more than those with a low one (Al, Ga, In, Mg, Co and Ni): 42 of 42 pairs go the right way. This met our marks. The order within either group wasn't tested. Which way HfO2's phases move with more Y, Sr, Ba, Mg or Ce, against experiment: 5 of 6 go the right way. This met our marks. The wrong one is Mg's."], "members": [{"member": "-2%", "r²SCAN+rVV10": -26.3, "r²SCAN": -25.9, "LDA": -25.9, "HSE06": -34.3}, {"member": "0%", "r²SCAN+rVV10": 0.0, "r²SCAN": 0.0, "PBEsol": 0.0, "LDA": 0.0, "HSE06": 0.0}, {"member": "2%", "r²SCAN+rVV10": -15.8, "r²SCAN": -15.5, "PBEsol": -14.4, "LDA": -14.6, "HSE06": -12.1}]}, {"quantity": "the polar phase's gap, in eV", "methods_and_checks": ["DFT, from structures that the learned potential PET-MAD proposed. Each semilocal functional has its own relaxations, and any other method is a single point on those of r²SCAN+rVV10. A film is a bulk cell, strained from its own composition's stress-free polar phase. The gap counts a defect's level. The nearest checks against measurements follow. The HSE06 gap, against a film of Hf0.5Zr0.5O2: 6% too high on 1 value (mark 10%). This met our marks."], "members": [{"member": "-2%", "r²SCAN+rVV10": 4.36, "r²SCAN": 4.39, "PBEsol": 3.86, "LDA": 3.9, "HSE06": 5.5}, {"member": "0%", "r²SCAN+rVV10": 4.32, "r²SCAN": 4.38, "PBEsol": 3.85, "LDA": 3.84, "HSE06": 5.46}, {"member": "2%", "r²SCAN+rVV10": 4.27, "r²SCAN": 4.35, "PBEsol": 3.82, "LDA": 3.79, "HSE06": 5.41}], "agreement": {"margin": 0.03, "all methods": {"on_each_member's_sign": {"agree": 3, "disagree": 0}, "on_each_pair's_order": {"agree": 1, "disagree": 0, "too_close_to_tell": 2}}, "r²SCAN against r²SCAN+rVV10": {"on_each_member's_sign": {"agree": 3, "disagree": 0}, "on_each_pair's_order": {"agree": 1, "disagree": 0, "too_close_to_tell": 2}, "mean_difference": 0.0567, "mean_absolute_difference_as_percent_of_the_mean_size": 1.3, "mean_absolute_difference_in_changes_between_members_as_percent_of_their_mean_size": 55.6}, "PBEsol against r²SCAN+rVV10": {"on_each_member's_sign": {"agree": 3, "disagree": 0}, "on_each_pair's_order": {"agree": 1, "disagree": 0, "too_close_to_tell": 2}, "mean_difference": -0.473, "mean_absolute_difference_as_percent_of_the_mean_size": 11.0, "mean_absolute_difference_in_changes_between_members_as_percent_of_their_mean_size": 55.6}, "LDA against r²SCAN+rVV10": {"on_each_member's_sign": {"agree": 3, "disagree": 0}, "on_each_pair's_order": {"agree": 3, "disagree": 0}, "mean_difference": -0.473, "mean_absolute_difference_as_percent_of_the_mean_size": 11.0, "mean_absolute_difference_in_changes_between_members_as_percent_of_their_mean_size": 22.2}, "HSE06 against r²SCAN+rVV10": {"on_each_member's_sign": {"agree": 3, "disagree": 0}, "on_each_pair's_order": {"agree": 3, "disagree": 0}, "mean_difference": 1.14, "mean_absolute_difference_as_percent_of_the_mean_size": 26.4, "mean_absolute_difference_in_changes_between_members_as_percent_of_their_mean_size": 0.0}}}, {"quantity": "the barrier to uniform reversal by the tetragonal structure, in meV per formula unit", "methods_and_checks": ["DFT, from structures that the learned potential PET-MAD proposed. Each semilocal functional has its own relaxations, and any other method is a single point on those of r²SCAN+rVV10. A film is a bulk cell, strained from its own composition's stress-free polar phase. A barrier is its top over the starting state, so it leaves out the larger climb from any lower structure on the way. Barriers have no measured values. The nearest checks against measurements follow, for r²SCAN+rVV10. The steepest slope of a uniform reversal's energy against its polarisation, on the route where it's least, against the coercive fields along c of (111) HfO2 films with Ce, Y or Zr: 7.7 times as large on 5 values (mark 50%). This missed our marks. Films switch by nuclei and moving walls."], "members": [{"member": "-2%", "r²SCAN+rVV10": 47.9, "r²SCAN": 49.5, "PBEsol": 43.3, "LDA": 39.2, "HSE06": 42.8}, {"member": "0%", "r²SCAN+rVV10": 50.4, "r²SCAN": 51.0, "PBEsol": 47.2, "LDA": 45.3, "HSE06": 47.0}, {"member": "2%", "r²SCAN+rVV10": 46.4, "r²SCAN": 43.7, "PBEsol": 43.4, "LDA": 47.2, "HSE06": 44.1}], "agreement": {"margin": 2.0, "all methods": {"on_each_member's_sign": {"agree": 3, "disagree": 0}, "on_each_pair's_order": {"agree": 0, "disagree": 1, "too_close_to_tell": 2}}, "r²SCAN against r²SCAN+rVV10": {"on_each_member's_sign": {"agree": 3, "disagree": 0}, "on_each_pair's_order": {"agree": 1, "disagree": 0, "too_close_to_tell": 2}, "mean_difference": -0.167, "mean_absolute_difference_as_percent_of_the_mean_size": 3.4, "mean_absolute_difference_in_changes_between_members_as_percent_of_their_mean_size": 107.5}, "PBEsol against r²SCAN+rVV10": {"on_each_member's_sign": {"agree": 3, "disagree": 0}, "on_each_pair's_order": {"agree": 2, "disagree": 0, "too_close_to_tell": 1}, "mean_absolute_difference_as_percent_of_the_mean_size": 7.5, "mean_absolute_difference_in_changes_between_members_as_percent_of_their_mean_size": 40.0}, "LDA against r²SCAN+rVV10": {"on_each_member's_sign": {"agree": 3, "disagree": 0}, "on_each_pair's_order": {"agree": 1, "disagree": 0, "too_close_to_tell": 2}, "mean_difference": -4.33, "mean_absolute_difference_as_percent_of_the_mean_size": 10.1, "mean_absolute_difference_in_changes_between_members_as_percent_of_their_mean_size": 237.5}, "HSE06 against r²SCAN+rVV10": {"on_each_member's_sign": {"agree": 3, "disagree": 0}, "on_each_pair's_order": {"agree": 2, "disagree": 0, "too_close_to_tell": 1}, "mean_absolute_difference_as_percent_of_the_mean_size": 7.5, "mean_absolute_difference_in_changes_between_members_as_percent_of_their_mean_size": 70.0}}}, {"quantity": "the barrier to uniform reversal across the cation planes, in meV per formula unit", "methods_and_checks": ["DFT, from structures that the learned potential PET-MAD proposed. Each semilocal functional has its own relaxations, and any other method is a single point on those of r²SCAN+rVV10. A film is a bulk cell, strained from its own composition's stress-free polar phase. A barrier is its top over the starting state, so it leaves out the larger climb from any lower structure on the way. Barriers have no measured values. The nearest checks against measurements follow, for r²SCAN+rVV10. The steepest slope of a uniform reversal's energy against its polarisation, on the route where it's least, against the coercive fields along c of (111) HfO2 films with Ce, Y or Zr: 7.7 times as large on 5 values (mark 50%). This missed our marks. Films switch by nuclei and moving walls."], "members": [{"member": "-2%", "r²SCAN+rVV10": 150.3, "r²SCAN": 155.6, "PBEsol": 144.8, "LDA": 144.7, "HSE06": 163.7}, {"member": "0%", "r²SCAN+rVV10": 171.1, "r²SCAN": 180.0, "PBEsol": 168.3, "LDA": 167.7, "HSE06": 193.4}, {"member": "2%", "note": "Its own record lists a doubt. On the route across the cation planes, in r²SCAN and PBEsol, an atom ends on another site than its own, as when it fills a vacancy. That hop is part of the route's energies and of the charge that it moves.", "r²SCAN+rVV10": 166.2, "r²SCAN": 178.1, "PBEsol": 161.2, "LDA": 155.0, "HSE06": 190.4}], "agreement": {"margin": 2.0, "all methods": {"on_each_member's_sign": {"agree": 3, "disagree": 0}, "on_each_pair's_order": {"agree": 2, "disagree": 0, "too_close_to_tell": 1}}, "r²SCAN against r²SCAN+rVV10": {"on_each_member's_sign": {"agree": 3, "disagree": 0}, "on_each_pair's_order": {"agree": 2, "disagree": 0, "too_close_to_tell": 1}, "mean_difference": 8.7, "mean_absolute_difference_as_percent_of_the_mean_size": 5.4, "mean_absolute_difference_in_changes_between_members_as_percent_of_their_mean_size": 31.7}, "PBEsol against r²SCAN+rVV10": {"on_each_member's_sign": {"agree": 3, "disagree": 0}, "on_each_pair's_order": {"agree": 3, "disagree": 0}, "mean_difference": -4.43, "mean_absolute_difference_as_percent_of_the_mean_size": 2.7, "mean_absolute_difference_in_changes_between_members_as_percent_of_their_mean_size": 13.0}, "LDA against r²SCAN+rVV10": {"on_each_member's_sign": {"agree": 3, "disagree": 0}, "on_each_pair's_order": {"agree": 3, "disagree": 0}, "mean_difference": -6.73, "mean_absolute_difference_as_percent_of_the_mean_size": 4.1, "mean_absolute_difference_in_changes_between_members_as_percent_of_their_mean_size": 37.5}, "HSE06 against r²SCAN+rVV10": {"on_each_member's_sign": {"agree": 3, "disagree": 0}, "on_each_pair's_order": {"agree": 3, "disagree": 0}, "mean_difference": 20.0, "mean_absolute_difference_as_percent_of_the_mean_size": 12.3, "mean_absolute_difference_in_changes_between_members_as_percent_of_their_mean_size": 51.9}}}, {"quantity": "the barrier on the lowest free path found, in meV per formula unit", "methods_and_checks": ["DFT, from structures that the learned potential PET-MAD proposed. Each semilocal functional has its own relaxations, and any other method is a single point on those of r²SCAN+rVV10. A film is a bulk cell, strained from its own composition's stress-free polar phase. A barrier is its top over the starting state, so it leaves out the larger climb from any lower structure on the way. On a free path the rows of atoms needn't reverse in step, so its barrier depends on the cell's size. The main method is r²SCAN+rVV10. The other methods have only the saddle that is highest in the main one. Barriers have no measured values. The nearest checks against measurements follow, for r²SCAN+rVV10. The steepest slope of a uniform reversal's energy against its polarisation, on the route where it's least, against the coercive fields along c of (111) HfO2 films with Ce, Y or Zr: 7.7 times as large on 5 values (mark 50%). This missed our marks. Films switch by nuclei and moving walls."], "members": [{"member": "-2%", "r²SCAN+rVV10": 37.2, "r²SCAN": 39.1, "PBEsol": 33.8, "LDA": 29.5, "HSE06": 33.2}, {"member": "0%", "r²SCAN+rVV10": 41.5, "r²SCAN": 42.0, "PBEsol": 38.7, "LDA": 33.5, "HSE06": 39.1}, {"member": "2%", "r²SCAN+rVV10": 25.0, "r²SCAN": 21.4, "LDA": 26.1, "HSE06": 20.6}]}, {"quantity": "the polarisation that reverses by the tetragonal structure, in μC/cm²", "methods_and_checks": ["DFT, from structures that the learned potential PET-MAD proposed. Each semilocal functional has its own relaxations, and any other method is a single point on those of r²SCAN+rVV10. A film is a bulk cell, strained from its own composition's stress-free polar phase. The nearest checks against measurements follow, for r²SCAN+rVV10. The polarisation by the tetragonal route, against spontaneous ones inferred from Y-doped HfO2 films: 12% off on 3 values (mark 20%). This met our marks. That polarisation, against √3 times the remanent one of (111) HfO2 films with Ce, Y or Zr: 2.1 times as large on 5 values (mark 20%); the changes are 46% off; 2 of 2 go the right way. This missed our marks. A remanent value counts only the part of a film that is polar and switches."], "members": [{"member": "-2%", "r²SCAN+rVV10": 50.9, "r²SCAN": 50.1, "PBEsol": 51.3, "LDA": 52.2}, {"member": "0%", "r²SCAN+rVV10": 46.5, "r²SCAN": 45.3, "PBEsol": 47.0, "LDA": 48.8}, {"member": "2%", "r²SCAN+rVV10": 40.7, "r²SCAN": 38.5, "PBEsol": 41.3, "LDA": 44.3}], "agreement": {"margin": 0.3, "all methods": {"on_each_member's_sign": {"agree": 3, "disagree": 0}, "on_each_pair's_order": {"agree": 3, "disagree": 0}}, "r²SCAN against r²SCAN+rVV10": {"on_each_member's_sign": {"agree": 3, "disagree": 0}, "on_each_pair's_order": {"agree": 3, "disagree": 0}, "mean_difference": -1.4, "mean_absolute_difference_as_percent_of_the_mean_size": 3.0, "mean_absolute_difference_in_changes_between_members_as_percent_of_their_mean_size": 13.7}, "PBEsol against r²SCAN+rVV10": {"on_each_member's_sign": {"agree": 3, "disagree": 0}, "on_each_pair's_order": {"agree": 3, "disagree": 0}, "mean_difference": 0.5, "mean_absolute_difference_as_percent_of_the_mean_size": 1.1, "mean_absolute_difference_in_changes_between_members_as_percent_of_their_mean_size": 2.0}, "LDA against r²SCAN+rVV10": {"on_each_member's_sign": {"agree": 3, "disagree": 0}, "on_each_pair's_order": {"agree": 3, "disagree": 0}, "mean_difference": 2.4, "mean_absolute_difference_as_percent_of_the_mean_size": 5.2, "mean_absolute_difference_in_changes_between_members_as_percent_of_their_mean_size": 22.5}}}, {"quantity": "the polarisation that reverses across the cation planes, in μC/cm²", "methods_and_checks": ["DFT, from structures that the learned potential PET-MAD proposed. Each semilocal functional has its own relaxations, and any other method is a single point on those of r²SCAN+rVV10. A film is a bulk cell, strained from its own composition's stress-free polar phase. The nearest checks against measurements follow, for r²SCAN+rVV10. The polarisation by the tetragonal route, against spontaneous ones inferred from Y-doped HfO2 films: 12% off on 3 values (mark 20%). This met our marks. That polarisation, against √3 times the remanent one of (111) HfO2 films with Ce, Y or Zr: 2.1 times as large on 5 values (mark 20%); the changes are 46% off; 2 of 2 go the right way. This missed our marks. A remanent value counts only the part of a film that is polar and switches."], "members": [{"member": "-2%", "r²SCAN+rVV10": 69.4, "r²SCAN": 69.7, "PBEsol": 69.0, "LDA": 70.2}, {"member": "0%", "r²SCAN+rVV10": 69.4, "r²SCAN": 70.0, "PBEsol": 68.9, "LDA": 69.2}, {"member": "2%", "note": "Its own record lists a doubt. On the route across the cation planes, in r²SCAN and PBEsol, an atom ends on another site than its own, as when it fills a vacancy. That hop is part of the route's energies and of the charge that it moves.", "r²SCAN+rVV10": 70.5, "r²SCAN": 71.8, "PBEsol": 70.0, "LDA": 69.1}], "agreement": {"margin": 0.3, "all methods": {"on_each_member's_sign": {"agree": 3, "disagree": 0}, "on_each_pair's_order": {"agree": 0, "disagree": 1, "too_close_to_tell": 2}}, "r²SCAN against r²SCAN+rVV10": {"on_each_member's_sign": {"agree": 3, "disagree": 0}, "on_each_pair's_order": {"agree": 2, "disagree": 0, "too_close_to_tell": 1}, "mean_difference": 0.733, "mean_absolute_difference_as_percent_of_the_mean_size": 1.1, "mean_absolute_difference_in_changes_between_members_as_percent_of_their_mean_size": 90.9}, "PBEsol against r²SCAN+rVV10": {"on_each_member's_sign": {"agree": 3, "disagree": 0}, "on_each_pair's_order": {"agree": 2, "disagree": 0, "too_close_to_tell": 1}, "mean_difference": -0.467, "mean_absolute_difference_as_percent_of_the_mean_size": 0.7, "mean_absolute_difference_in_changes_between_members_as_percent_of_their_mean_size": 9.1}, "LDA against r²SCAN+rVV10": {"on_each_member's_sign": {"agree": 3, "disagree": 0}, "on_each_pair's_order": {"agree": 0, "disagree": 1, "too_close_to_tell": 2}, "mean_difference": -0.267, "mean_absolute_difference_as_percent_of_the_mean_size": 1.1, "mean_absolute_difference_in_changes_between_members_as_percent_of_their_mean_size": 200.0}}}]}